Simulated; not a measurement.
{"formula": "BaRh2Si9", "space_group": "C2/c", "property": "surface energy and band edges", "of": {"face": "(0 2 1)", "termination": "Ba (out of BaRh), with Si at 0.80 Å, Rh (out of BaRh) at 1.27 Å and Si at 1.51 Å beneath it as cut"}, "method": {"name": "r²SCAN on a slab, with HSE06 for the band edges that are marked so", "program": "dft", "known_error": "In our tests on ten faces, ionisation energies were on average 0.4 eV off in HSE06 and 0.8 in r²SCAN, and up to 1.1 and 1.7 too low (MgO), and seven faces' affinities 0.3 and 0.4 eV off on average, and up to 0.9 and 1.2; the surface energy is untested."}, "notes": ["The band edges given are the crystal's own.", "Broken Si–Si bonds may be left dangling, and a face that rebonds can have a far lower energy and other band edges.", "The surface stress is rough: in our test on one face of a metal, it went from 0.8 to 1.9 N/m with the mesh and the thickness.", "The cut isn't flat, but goes round some atoms.", "The slab is bare and stoichiometric. A learned potential (PET-OMat) chose its cut and starting positions, from which r²SCAN relaxed it, with its middle held. A reconstruction may have been missed.", "The remaining notes are on the crystal's structure and ground state.", "In an intermetallic compound, boride, carbide or silicide of a transition metal, the gap in r²SCAN can be too wide as well as too narrow."], "caution": "Some of these results are doubtful; see the notes after them.", "structure": {"cell": {"a": 6.235, "b": 21.366, "c": 6.249, "beta": 90.36}, "sites": [["Ba", "4e", 0, 0.1869, 0.25], ["Rh", "4e", 0, 0.569, 0.25], ["Rh", "4e", 0, 0.9318, 0.25], ["Si", "4e", 0, 0.7504, 0.25], ["Si", "8f", 0.0006, 0.3402, 0.5248], ["Si", "8f", 0.1264, 0.0435, 0.1113], ["Si", "8f", 0.128, 0.4555, 0.3889], ["Si", "8f", 0.2267, 0.159, 0.7528]], "relaxed_in": "r²SCAN", "starting_structure": "a calculated one from the Materials Project", "slab": {"atoms": 72, "thickness_A": 16.2, "surface_cell": {"a": 6.24, "b": 12.75, "gamma": 76.0}}}, "values": {"surface_energy_J_per_m2": 1.21, "ionisation_energy_eV": 3.02, "electron_affinity_eV": 2.89, "ionisation_energy_hse06_eV": 3.15, "electron_affinity_hse06_eV": 2.81, "work_function_eV": 2.94, "gap_at_face_eV": 0.0, "tensile_surface_stress_averaged_over_directions_N_per_m": 0.9, "outer_atoms_move_out_from_slab_middle_A": {"Ba": -0.17}}, "ground_state": {"method": "r²SCAN", "program": "dft", "energy_above_hull_meV_per_atom": 11, "magnetic_order": "none"}, "notes_on_the_results": {"notes": ["The face has states of its own at the Fermi level. Moments or a larger reconstruction could open a gap and lower the energy.", "The band edges in HSE06 rest on its gap for the crystal, of 0.34 eV. In our tests on eight semiconductors of Ru or Ir, HSE06's gaps were 0.3 eV wider than measured on average, and r²SCAN's were the nearer in six.", "HSE06 was run on a mesh that is coarse for a slab with no gap, so its band edges are less sure.", "The cut breaks 28.5 Ba–Si (3.40 to 3.71 Å), 7.8 Rh–Si (2.40 to 2.45 Å) and 2.6 Si–Si (2.39 Å) bonds per nm², besides 3.9 Si–Si (2.80 to 2.81 Å) contacts, for the two new faces together.", "Another cut of this face gives 1.25 J/m²."]}, "run_times": {"this_property": ["The learned potential PET-OMat, first guess at the structure, which DFT may not use (24 atoms): 12 s on 4 vCPUs (AMD EPYC).", "The learned potential PET-OMat, screening and relaxations of candidate slabs, 3 runs (at most 128 atoms): from 2.2 min (1 face) to 8.3 min (15 faces) on 16 vCPUs (AMD EPYC), summing to 13 min.", "r²SCAN relaxation in a fixed cell, 17 runs (cell with vacuum): from 29 s (48 atoms, 9 k-points, 6 steps) to 2.7 min (96 atoms, 25 k-points, 6 steps) on 16 vCPUs (AMD EPYC), summing to 19 min.", "r²SCAN single point, 26 runs: from 13 s (48 atoms, 9 k-points, cell with vacuum) to 3.4 min (96 atoms, 49 k-points, cell with vacuum) on 16 vCPUs (AMD EPYC), summing to 27 min.", "HSE06 single point with band energies, 3 runs (24 atoms, 36 k-points): from 28 s (bands at 5 k-points) to 38 s (bands at 10 k-points) on 32 vCPUs (AMD EPYC), summing to 1.7 min.", "r²SCAN single point with band energies, 2 runs (24 atoms, bands at 1 k-point): 19 s (36 k-points) and 23 s (48 k-points) on 4 vCPUs (AMD EPYC).", "r²SCAN single point with band energies, 2 runs (72 atoms, bands at 17 k-points, cell with vacuum): 66 s (15 k-points) and 3.0 min (45 k-points) on 16 vCPUs (AMD EPYC).", "HSE06 single point, 6 runs (48 atoms, cell with vacuum): from 1.9 min (6 k-points) to 2.7 min (8 k-points) on 16 vCPUs (AMD EPYC), summing to 14 min.", "Together these used 22 vCPU-hours.", "These runs were for 7 cuts of its faces together."]}}